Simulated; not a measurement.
{"formula": "Y2Ag2TeSe3", "space_group": "Cm", "property": "Seebeck coefficient against doping and temperature", "of": {"carriers": "holes"}, "method": {"name": "Boltzmann equation at a constant relaxation time, on HSE06's bands with spin–orbit coupling, as our own script fitted them to its levels and r²SCAN's", "program": "The DFT code and BoltzTraP2 26.3.1", "known_error": "In our only tests with gaps over 1 eV in r²SCAN, on three oxides and TiCoSb, whose gaps reach 2.2 eV, it fell short of all 14 measured coefficients, typically by a third."}, "notes": ["BoltzTraP2 interpolated the bands from 264 k-points that symmetry leaves distinct, and misses further points near the edges by about 1 meV.", "Each mass is that of one parabolic band with as many holes and the same conductivity or Seebeck coefficient.", "The values without an axis are for grains of all orientations side by side. In so low a symmetry the axes are the conductivity's principal ones, which are found anew at each doping and temperature.", "While one sign of carrier conducts, the coefficient depends on how the relaxation time changes with energy, and not on its length. The second set of values has scattering in proportion to the density of states, which in doped crystals missed measurements by more, nearly always falling short, and sometimes had the wrong sign.", "Doping only moves the Fermi level in the static crystal's bands, which is crude at 10²¹ per cm³. Phonon drag and polarons are left out, and whether the crystal can be so doped or so heated isn't calculated.", "The remaining notes are on the crystal's structure and ground state.", "r²SCAN+rVV10 puts Cu's and Ag's filled d levels too high, so such a compound's gap is typically 0.6 to 1.1 eV too narrow, and can close."], "caution": "Some of these results are doubtful; see the notes after them.", "values": {"net_doping_per_cm3": [1e+18, 1e+19, 1e+20, 1e+21], "seebeck_coefficient_microvolt_per_K": {"300 K": [381, 194, 63, null], "600 K": [478, 284, 121, 69], "900 K": [546, 351, 177, 100]}, "seebeck_coefficient_with_scattering_by_density_of_states_microvolt_per_K": {"300 K": [325, 143, 28, null], "600 K": [415, 222, 62, -24], "900 K": [470, 274, 97, -15]}, "seebeck_coefficient_by_axis_microvolt_per_K": {"best conducting": {"300 K": [383, 196, 65, null], "600 K": [482, 288, 124, 67], "900 K": [550, 354, 180, 97]}, "second": {"300 K": [378, 190, 59, null], "600 K": [472, 278, 115, 67], "900 K": [540, 344, 172, 96]}, "third": {"300 K": [382, 195, 64, null], "600 K": [481, 286, 123, 76], "900 K": [548, 353, 179, 110]}}, "conductivity_over_relaxation_time_1e18_per_ohm_m_s": {"300 K": [0.063, 0.61, 5.2, null], "600 K": [0.056, 0.55, 4.9, 30], "900 K": [0.05, 0.49, 4.4, 29]}, "conductivity_over_relaxation_time_by_axis_1e18_per_ohm_m_s": {"best conducting": {"300 K": [0.07, 0.68, 6.0, null], "600 K": [0.064, 0.63, 5.7, 37], "900 K": [0.057, 0.57, 5.2, 35]}, "second": {"300 K": [0.064, 0.62, 4.9, null], "600 K": [0.055, 0.54, 4.5, 28], "900 K": [0.047, 0.47, 4.1, 26]}, "third": {"300 K": [0.055, 0.54, 4.6, null], "600 K": [0.05, 0.49, 4.4, 26], "900 K": [0.044, 0.44, 4.0, 26]}}, "undoped_seebeck_coefficient_microvolt_per_K": {"900 K": -13}, "undoped_seebeck_coefficient_with_scattering_by_density_of_states_microvolt_per_K": {"900 K": 212}, "undoped_seebeck_coefficient_by_axis_microvolt_per_K": {"best conducting": {"900 K": -264}, "second": {"900 K": -20}, "third": {"900 K": 515}}, "undoped_conductivity_over_relaxation_time_1e18_per_ohm_m_s": {"900 K": 0.0004}, "undoped_conductivity_over_relaxation_time_by_axis_1e18_per_ohm_m_s": {"best conducting": {"900 K": 0.00052}, "second": {"900 K": 0.00042}, "third": {"900 K": 0.00025}}, "undoped_carriers_of_each_sign_per_cm3": {"900 K": 4000000000000000.0}, "fermi_level_below_the_valence_band_top_eV": {"300 K": [-0.05, 0.02, 0.16, null], "600 K": [-0.16, -0.03, 0.14, 0.48], "900 K": [-0.29, -0.11, 0.11, 0.45]}, "conductivity_mass_in_electron_masses": {"300 K": [0.45, 0.46, 0.54, null], "600 K": [0.5, 0.51, 0.58, 0.93], "900 K": [0.57, 0.58, 0.64, 0.98]}, "seebeck_mass_in_electron_masses": {"300 K": [0.42, 0.42, 0.46, null], "600 K": [0.44, 0.45, 0.49, 1.2], "900 K": [0.5, 0.51, 0.56, 1.2]}, "highest_power_factor_over_relaxation_time_1e10_W_per_m_K2_s": {"300 K": 3.6, "600 K": 15, "900 K": 29}, "doping_at_that_power_factor_per_cm3": {"300 K": 1e+21, "600 K": 1e+21, "900 K": 1e+21}, "seebeck_coefficient_at_that_power_factor_microvolt_per_K": {"300 K": 34, "600 K": 69, "900 K": 100}, "with_a_coefficient_of_at_least_100_microvolt_per_K": {"highest_power_factor_over_relaxation_time_1e10_W_per_m_K2_s": {"300 K": 2.5, "600 K": 7.1}, "doping_at_that_power_factor_per_cm3": {"300 K": 3e+19, "600 K": 9e+19}, "seebeck_coefficient_at_that_power_factor_microvolt_per_K": {"300 K": 130, "600 K": 125}}, "gap_of_these_bands_eV": 1.47}, "structure": {"cell": {"a": 9.904, "b": 9.467, "c": 4.334, "beta": 90.99}, "sites": [["Ag", "4b", 0, 0.2491, 0], ["Y", "2a", 0.2572, 0, 0.236], ["Y", "2a", 0.7337, 0, 0.8144], ["Te", "2a", 0.9522, 0, 0.3224], ["Se", "2a", 0.5438, 0, 0.2957], ["Se", "4b", 0.2483, 0.2007, 0.7461]], "relaxed_in": "r²SCAN+rVV10", "starting_structure": "a calculated one from the Open Quantum Materials Database"}, "ground_state": {"method": "r²SCAN+rVV10", "program": "dft", "energy_above_hull_meV_per_atom": 65, "magnetic_order": "none"}, "notes_on_the_results": {"notes": ["The bands are r²SCAN's, corrected by a fit to HSE06's own levels at 41 k-points. Near the edges the fit misses a point that is left out of it by about 4 meV, on average.", "The bands have a gap of 1.47 eV, against a gap of 1.07 eV in r²SCAN with spin–orbit coupling.", "Within 0.3 eV of their top, the valence bands have maxima at Γ (one valley).", "The undoped values hang on the gap, and the coefficient above all on the assumption that electrons and holes have the same relaxation time. At 900 K the two sets disagree even in its sign, so the bands alone don't settle it. At 900 K they hold only for a perfect crystal, since a real one's defects can outnumber so few carriers. At 300 and 600 K the gap is too wide for the sums to give them.", "A null Seebeck coefficient at one doping is where the Fermi level would lie over 0.5 eV beyond the gap, which wasn't calculated.", "The highest power factor is sought among the dopings of 10¹⁷ to 10²¹ per cm³ that give the coefficient the carriers' own sign, and leave the Fermi level within 0.5 eV of the gap. At 300, 600 and 900 K it is still rising at one of those limits. At 300 and 600 K its coefficient is under 100 μV/K in size, so the carriers' own conduction of heat would leave a poor thermoelectric."]}, "run_times": {"this_property": ["r²SCAN single point, 2 runs (8 atoms): 8 s (48 k-points) and 18 s (192 k-points) on 4 vCPUs (AMD EPYC).", "r²SCAN single point with band energies, 2 runs (8 atoms, 48 k-points): 10 s (bands at 5 k-points) and 24 s (bands at 96 k-points) on 4 vCPUs (AMD EPYC).", "r²SCAN+SOC single point with band energies, 6 runs (8 atoms, 48 k-points): from 13 s (bands at 8 k-points) to 62 s (bands at 113 k-points) on 16 vCPUs (Intel Xeon), summing to 3.2 min.", "Gaussian-process model of a hybrid's correction to the bands, 3 runs: 3 to 5 s each on 4 vCPUs (Intel Xeon), summing to 11 s.", "HSE06+SOC single point with band energies, 2 runs (8 atoms, 16 k-points, light settings): 1.9 min (bands at 18 k-points) and 3.0 min (bands at 14 k-points) on 16 vCPUs.", "BoltzTraP2, band interpolation and Boltzmann transport (8 atoms, 14 bands, 264 irreducible k-points): 6 s on 4 vCPUs (Intel Xeon).", "BoltzTraP2, band interpolation and search for valleys (8 atoms, 14 bands, 264 irreducible k-points): 4 s on 4 vCPUs (Intel Xeon).", "Together these used 2.3 vCPU-hours."]}}